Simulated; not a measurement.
{"formula": "Mg3(BO3)2", "space_group": "Pnnm", "property": "Seebeck coefficient against doping and temperature", "of": {"carriers": "electrons"}, "method": {"name": "Boltzmann equation at a constant relaxation time, on HSE06's bands with spin–orbit coupling, as our own script fitted them to its levels and r²SCAN's", "program": "The DFT code and BoltzTraP2 26.3.1", "known_error": "In our only tests with gaps over 1 eV in r²SCAN, on three oxides and TiCoSb, whose gaps reach 2.2 eV, it fell short of all 14 measured coefficients, typically by a third. Our checks add no k-points between the lines that a note describes, so a value can occasionally be off by several times what they show, above all where many bands cross near an edge, as in a supercell."}, "notes": ["Each mass is that of one parabolic band with as many electrons and the same conductivity or Seebeck coefficient.", "The values without an axis are for grains of all orientations side by side.", "While one sign of carrier conducts, the coefficient depends on how the relaxation time changes with energy, and not on its length. The second set of values has scattering in proportion to the density of states, which in doped crystals missed measurements by more, nearly always falling short, and sometimes had the wrong sign.", "The highest power factor is sought among the dopings of 10¹⁷ to 10²¹ per cm³ that give the coefficient the carriers' own sign, and leave the Fermi level within 0.5 eV of the gap.", "Doping only moves the Fermi level in the static crystal's bands, which is crude at 10²¹ per cm³. Phonon drag and polarons are left out, and whether the crystal can be so doped or so heated isn't calculated.", "The remaining notes are on the crystal's structure and ground state.", "The gap in r²SCAN is typically 20 to 30% too narrow, by our tests."], "structure": {"cell": {"a": 4.499, "b": 5.39, "c": 8.411}, "sites": [["Mg", "2a", 0, 0, 0], ["Mg", "4f", 0, 0.5, 0.1867], ["B", "4g", 0.4539, 0.2555, 0], ["O", "4g", 0.2508, 0.6793, 0], ["O", "8h", 0.2019, 0.7044, 0.3609]], "relaxed_in": "r²SCAN", "starting_structure": "a measured one from the Crystallography Open Database"}, "values": {"net_doping_per_cm3": [1e+18, 1e+19, 1e+20, 1e+21], "seebeck_coefficient_microvolt_per_K": {"300 K": [-393, -203, -63, null], "600 K": [-482, -287, -115, null], "900 K": [-535, -338, -156, null]}, "seebeck_coefficient_with_scattering_by_density_of_states_microvolt_per_K": {"300 K": [-349, -164, -41, null], "600 K": [-437, -243, -81, null], "900 K": [-488, -292, -115, null]}, "seebeck_coefficient_by_axis_microvolt_per_K": {"a": {"300 K": [-393, -203, -62, null], "600 K": [-482, -286, -115, null], "900 K": [-534, -338, -155, null]}, "b": {"300 K": [-393, -203, -63, null], "600 K": [-483, -288, -116, null], "900 K": [-536, -339, -157, null]}, "c": {"300 K": [-392, null, -62, null], "600 K": [-482, -286, -115, null], "900 K": [-534, -338, -155, null]}}, "conductivity_over_relaxation_time_1e18_per_ohm_m_s": {"300 K": [0.062, 0.62, 6.0, null], "600 K": [0.061, 0.61, 5.9, null], "900 K": [0.06, 0.6, 5.8, null]}, "conductivity_over_relaxation_time_by_axis_1e18_per_ohm_m_s": {"a": {"300 K": [0.054, 0.54, 5.2, null], "600 K": [0.053, 0.53, 5.1, null], "900 K": [0.052, 0.52, 5.0, null]}, "b": {"300 K": [0.078, 0.78, 7.6, null], "600 K": [0.077, 0.77, 7.5, null], "900 K": [0.076, 0.75, 7.4, null]}, "c": {"300 K": [0.055, null, 5.2, null], "600 K": [0.053, 0.53, 5.2, null], "900 K": [0.052, 0.52, 5.1, null]}}, "fermi_level_above_the_conduction_band_bottom_eV": {"300 K": [-0.05, 0.02, 0.17, null], "600 K": [-0.16, -0.03, 0.15, null], "900 K": [-0.29, -0.1, 0.13, null]}, "conductivity_mass_in_electron_masses": {"300 K": [0.45, 0.45, 0.47, null], "600 K": [0.46, 0.46, 0.47, null], "900 K": [0.47, 0.47, 0.48, null]}, "seebeck_mass_in_electron_masses": {"300 K": [0.46, 0.46, 0.46, null], "600 K": [0.46, 0.46, 0.46, null], "900 K": [0.46, 0.46, 0.46, null]}, "highest_power_factor_over_relaxation_time_1e10_W_per_m_K2_s": {"300 K": null, "600 K": 8.0, "900 K": 14}, "doping_at_that_power_factor_per_cm3": {"300 K": null, "600 K": 7e+19, "900 K": 1e+20}, "seebeck_coefficient_at_that_power_factor_microvolt_per_K": {"300 K": null, "600 K": -134, "900 K": -133}, "gap_of_these_bands_eV": 7.26}, "ground_state": {"method": "r²SCAN", "program": "dft", "energy_above_hull_meV_per_atom": 0, "magnetic_order": "none"}, "notes_on_the_results": {"notes": ["The bands are r²SCAN's, corrected by a fit to HSE06's own levels at 39 k-points. Near the edges the fit misses a point that is left out of it by about 3 meV, on average.", "The bands have a gap of 7.26 eV, against a gap of 6.19 eV in r²SCAN with spin–orbit coupling.", "Within 0.3 eV of their bottom, the conduction bands have minima at Γ (one valley).", "The sums count the calculated bands' states within 1.2 eV of the band edges, with BoltzTraP2's limit on the Fermi function's argument (fd._FD_XMAX) set to 60. For the second set, our script finds the mean squared velocity at each energy in bins of 0.005 meV, on up to eight randomly shifted k-meshes.", "BoltzTraP2 interpolated the bands from 533 k-points that symmetry leaves distinct, and misses further points near the edges by about 1 meV. The crystal's lattice planes lie up to 8.4 Å apart, so each k-point near a band edge was put on a line of 12 across the zone, at right angles to those planes. As a check, the sums were repeated with lines of half as many, and with a Fourier series that is smoother from one line to the next, each time with other random shifts. That changes the given tables of Seebeck coefficients and conductivities by 5% or less, with a coefficient's size taken as at least 86 μV/K and at most 500. Any that it changes by over 5%, or doesn't give, is null, as is an axis's coefficient wherever its conductivity is. So is any mass or power factor that rests on one, or itself changes by over 10%, or whose best doping isn't settled.", "A Seebeck coefficient is also null where the Fermi level would lie over 0.5 eV beyond the gap, which wasn't calculated."]}, "run_times": {"this_property": ["r²SCAN+SOC single point with band energies, 10 runs (22 atoms, 48 k-points): from 10 s (bands at 9 k-points) to 2.9 min (bands at 87 k-points) on 16 vCPUs, summing to 7.0 min.", "Gaussian-process model of a hybrid's correction to the bands, 3 runs: 1 to 2 s each on 4 vCPUs (AMD EPYC), summing to 5 s.", "HSE06+SOC single point with band energies, 2 runs (22 atoms, 16 k-points, light settings): 1.9 min (bands at 12 k-points) and 2.7 min (bands at 18 k-points) on 16 vCPUs (AMD EPYC).", "BoltzTraP2, band interpolation and Boltzmann transport, 3 runs (22 atoms, 12 bands): from 22 s (359 irreducible k-points) to 27 s (533 irreducible k-points) on 4 vCPUs (AMD EPYC), summing to 72 s.", "BoltzTraP2, band interpolation and search for valleys (22 atoms, 12 bands, 194 irreducible k-points): 4 s on 4 vCPUs (AMD EPYC).", "Together these used 3.2 vCPU-hours."]}}